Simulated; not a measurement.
{"formula": "ZrVO4", "space_group": "I4_1/a", "property": "electronic permittivity and Born charges", "method": {"name": "HSE06 perturbation theory, with the ions held, on the structure from r²SCAN+U (U = 1 eV on V), in its magnetic order", "program": "dft", "known_error": "In our tests of HSE06 on 15 magnetic insulators, beside four in which it gave no value or didn't finish, the electronic permittivity was typically 6% from the measured one, and no crystal's mean error was much over 10%, except in two compounds of Eu, whose values were 20 and 51% too high."}, "notes": ["The indices and the reflectance, at normal incidence, hold well below the gap and above the vibrations, and the polarisability is by Clausius and Mossotti's relation. A single permittivity is a mean over directions, and the single index and the reflectance follow from the mean electronic permittivity. The principal indices are listed lowest first, and the birefringence is their spread.", "Tensors have x along a and y in the plane of a and b, and a Born tensor is that of the atom at its site's listed position, with a row for each direction of the field.", "The structure's stability wasn't tested in HSE06.", "The remaining notes are on the crystal's structure and ground state.", "r²SCAN+U can choose the wrong magnetic order, or give one to a crystal that really has none.", "A U can give moments to a compound with one d electron that really has none, as it does the metal SrVO₃, and VO₂, whose ions really pair."], "caution": "Some of these results are doubtful; see the notes after them.", "structure": {"origin_choice": 2, "cell": {"a": 4.93, "c": 10.532}, "sites": [["Zr", "4a", 0, 0.25, 0.125], ["V", "4b", 0, 0.25, 0.625], ["O", "16f", 0.1773, 0.0194, 0.2927]], "relaxed_in": "r²SCAN+U (U = 1 eV on V)", "starting_structure": "a calculated one from the Alexandria database"}, "values": {"electronic_permittivity": 5.4, "refractive_index": 2.32, "principal_refractive_indices": [2.245, 2.364, 2.364], "birefringence": 0.119, "reflectance_below_the_gap": 0.159, "electronic_polarisability_Å3_per_formula_unit": 9.09, "electronic_permittivity_tensor": [[5.59, 0, 0], [0, 5.59, 0], [0, 0, 5.04]], "born_charges_e": [{"site": "Zr", "mean": 5.69, "tensor": [[5.96, 0.11, 0], [-0.11, 5.96, 0], [0, 0, 5.14]]}, {"site": "V", "mean": 5.03, "tensor": [[5.19, -0.15, 0], [0.15, 5.19, 0], [0, 0, 4.71]]}, {"site": "O", "mean": -2.68, "tensor": [[-2.58, -1.09, 0.01], [-1.11, -3.0, 0.68], [0.13, 0.82, -2.46]]}]}, "ground_state": {"method": "r²SCAN+U", "program": "dft", "energy_above_hull_meV_per_atom": 29, "magnetic_order": "ferromagnetic", "kind_of_order_is_decided_in_this_method": false}, "notes_on_the_results": {"notes": ["Where the gap without exact exchange is narrow or closed, as it is here, HSE06's electronic permittivity can be far off.", "The remaining notes are on the crystal's structure and ground state.", "Another structure of this formula, one from Alexandria in space group P2/c, lies 23 meV per atom below the crystal.", "The magnetic order is undecided, since the lowest states are too close to rank with confidence.", "The gap depends on the order: in r²SCAN+U and on the same k-points, another state, with opposed spins and no net moment, has a gap that is 0.26 eV wider."]}, "run_times": {"this_property": ["HSE06 single point (12 atoms, 75 k-points, spin-polarised): 71 s on 16 vCPUs (AMD EPYC).", "HSE06 DFPT permittivity and Born charges with their ground state (12 atoms, 75 k-points, further k-points of its own for the field's response, spin-polarised): 2.2 min on 32 vCPUs (AMD EPYC).", "Together these used 90 vCPU-minutes."]}}